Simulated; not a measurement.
{"formula": "CaSi3", "space_group": "I4/mmm", "property": "surface energy and work function", "of": {"face": "(1 0 1)", "terminations": ["Ca, with 2 Si at 0.19 Å beneath it as cut", "2 Si, with Ca at 1.08 Å beneath it as cut"]}, "method": {"name": "r²SCAN on a slab", "program": "dft", "known_error": "In our r²SCAN tests, work functions were 0.2 eV too low on average and up to 0.7 (37 faces of 16 crystals), and five elements' mean surface energies within 21% of measurement; compounds' are untested."}, "notes": ["The surface stress is rough: in our test on one face of a metal, it went from 0.8 to 1.9 N/m with the mesh and the thickness.", "The cut breaks 28.8 Ca–Si (3.09 to 3.29 Å), 8.2 Si–Si (2.55 Å) and 4.1 Ca–Ca (3.70 Å) bonds per nm², for the two new faces together.", "The slab's two sides differ, so its energy and stress are their means, and any pair of numbers is in the order of the terminations.", "The slab is bare and stoichiometric. A learned potential (PET-OMat) chose its cut and starting positions, from which r²SCAN relaxed it, with its middle held. A reconstruction may have been missed, and no other thickness was tried."], "structure": {"cell": {"a": 7.215, "c": 11.397}, "sites": [["Ca", "4d", 0, 0.5, 0.25], ["Ca", "4e", 0, 0, 0.177], ["Si", "8i", 0.3353, 0, 0], ["Si", "16m", 0.188, 0.188, 0.3959]], "relaxed_in": "r²SCAN", "starting_structure": "a calculated one from the Materials Project", "slab": {"atoms": 32, "thickness_A": 12.2, "surface_cell": {"a": 7.21, "b": 7.65, "gamma": 118.1}}}, "values": {"mean_surface_energy_J_per_m2": 0.81, "work_function_eV": [3.23, 4.38], "mean_tensile_surface_stress_averaged_over_directions_N_per_m": 0.8, "outer_atoms_move_out_from_slab_middle_A": [{"Ca": -0.24}, {"Si": -0.09}]}, "ground_state": {"method": "r²SCAN", "program": "dft", "energy_above_hull_meV_per_atom": 163, "magnetic_order": "none"}, "notes_on_the_results": {"notes": ["Another cut of this face gives 0.79 J/m²."]}, "run_times": {"this_property": ["The learned potential PET-OMat, first guess at the structure, which DFT may not use (16 atoms): 8 s on 4 vCPUs (AMD EPYC).", "The learned potential PET-OMat, screening and relaxations of candidate slabs, 3 runs (at most 112 atoms): from 36 s (1 face) to 4.4 min (12 faces) on 16 vCPUs (AMD EPYC), summing to 5.7 min.", "r²SCAN relaxation in a fixed cell, 5 runs (cell with vacuum): from 32 s (32 atoms, 25 k-points, 5 steps) to 60 s (64 atoms, 15 k-points, 6 steps) on 16 vCPUs (Intel Xeon), summing to 3.8 min.", "r²SCAN single point, 9 runs: from 26 s (32 atoms, 64 k-points, cell with vacuum) to 1.9 min (32 atoms, 440 k-points) on 16 vCPUs (Intel Xeon), summing to 8.4 min.", "Together these used 4.8 vCPU-hours.", "These runs were for 5 cuts of its faces together."]}}